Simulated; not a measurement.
{"formula": "Ca4MnO5", "space_group": "I4/m", "property": "band gap", "method": {"name": "HSE06, without phonons or spin–orbit coupling", "program": "dft", "known_error": "We have no test on such salts of divalent manganese, and in our tests on ten ionic halides without moments, to which it gave 4 to 6 eV, HSE06 was 1.1 to 2.6 eV narrower than the measured band gap."}, "notes": ["Whether the gap is direct is judged in the zone of the magnetic cell, which is 4 times as large as the crystal's primitive cell and folds its bands.", "Excitations within a partly filled d shell can absorb light far below this gap.", "The remaining notes are on the crystal's structure and ground state.", "r²SCAN+U can choose the wrong magnetic order, or give one to a crystal that really has none."], "structure": {"cell": {"a": 7.456, "c": 4.746}, "sites": [["Ca", "8h", 0.2027, 0.3994, 0], ["Mn", "2a", 0, 0, 0], ["O", "2b", 0, 0, 0.5], ["O", "8h", 0.0959, 0.7076, 0]], "relaxed_in": "r²SCAN+U (U = 1.7 eV on Mn)", "starting_structure": "a calculated one from the Alexandria database"}, "values": {"band_gap_eV": 4.43, "gap_type": "indirect, but nearly direct", "least_direct_gap_eV": 4.44, "sizes_of_the_largest_moments_within_atomic_spheres_μB": {"Mn": 4.34}}, "ground_state": {"method": "r²SCAN+U", "program": "dft", "energy_above_hull_meV_per_atom": 16, "band_gap_eV": 3.46, "magnetic_order": "antiferromagnetic"}, "run_times": {"this_property": ["HSE06 single point with band energies (40 atoms, 16 k-points, bands at 3 k-points, spin-polarised): 90 s on 32 vCPUs (Intel Xeon)."]}}